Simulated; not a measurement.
{"formula": "BaAm(PO4)2", "space_group": "C2/c", "property": "orbital make-up of the electronic states", "method": {"name": "r²SCAN, with Löwdin's projections of the states", "program": "our DFT code", "known_error": "In our tests on 61 crystals, our DFT code and VASP agreed within 0.05 eV on a centre and 1 point on a share nine times in ten, but another choice of orbitals often changes a share by 10 to 60% of itself, and typically moves a centre by 0.1 eV, or by 0.3 for an early metal's d and 0.7 for a metal's p."}, "notes": ["Our DFT code projects the states on free atoms' orbitals, made orthogonal by Löwdin's method, and our own script averages over energy, so counts and shares are approximate.", "A shell's centre is the mean energy of the middle 80% of its filled states, over all its element's atoms, and its marks are the means around their 10% and 90% points. Its count includes its share of the bonds, so a formally empty shell has one too.", "What a shell has below the lowest energy that is counted, as in the 2s bands of N, O and F, is left out, so its count can be short.", "Energies are from the valence-band top, and states are counted down to −12 eV, or −17 for Ba 5p. A shell may have gaps between its marks, so its centre is a mean and needn't be a level. Weight in a distant band can pull a mark far out, and the centre too.", "In reality the 5f states of Am are much changed by spin–orbit coupling and by correlation, which are left out, so their figures are only a rough guide.", "The shares of the highest filled and the lowest empty state are means over any states that are degenerate with them. Those within 0.3 eV can differ, since a flatter band nearby can outweigh that state.", "The rest of the states lies in shells that aren't named, such as most elements' outer s, or in no orbital, as between the atoms. Most metals' empty p shells aren't projected on, so their neighbours' counts and shares take in part of that weight.", "The empty d shell of Ba is projected on for the shares, and not for the counts.", "The d shells of Ba and Am are wide enough to take in part of the neighbours' states, so their weight in the filled states can be too high.", "These states are calculated without spin–orbit coupling, which would split Ba 5p.", "The remaining notes are on the crystal's structure and ground state.", "Nearly all the compounds of Am from which the hull is built are copies of like elements' compounds, so a missing competing phase is likelier than usual.", "A partly filled 5f shell has several states in r²SCAN, and a calculation can end in one that is up to 0.1 eV per atom above the lowest, with another gap and another ranking of the magnetic orders. In our tests against measurement, r²SCAN bound trivalent americium too weakly, by about 0.8 eV for each Am atom, and tetravalent by 0.4. So it can make americium divalent where it really isn't.", "r²SCAN puts the filled 5f levels of americium too high and the empty ones too low, so the real gap may be much wider than r²SCAN's, as it was by 1.5 to 2 eV in our tests of three dioxides.", "r²SCAN can choose the wrong magnetic order, or give one to a crystal that really has none."], "caution": "The crystal's structure or ground state is in some doubt; see the notes after the results.", "structure": {"cell": {"a": 12.8, "b": 5.332, "c": 9.313, "beta": 102.58}, "sites": [["Ba", "4c", 0.25, 0.25, 0], ["Am", "4e", 0, 0.1915, 0.25], ["P", "8f", 0.0892, 0.259, 0.6116], ["O", "8f", 0.0295, 0.1932, 0.9116], ["O", "8f", 0.1157, 0.4866, 0.1879], ["O", "8f", 0.1253, 0.2722, 0.4634], ["O", "8f", 0.1483, 0.0416, 0.7064]], "relaxed_in": "r²SCAN", "starting_structure": "a guess, made by putting other elements into another crystal's structure, with its cell estimated from like compounds, by learned potentials and a fit to DFT's volumes"}, "values": {"filled_shells": {"Ba 5p": {"electrons_per_atom": 6.0, "centre_eV": -10.41, "lower_mark_eV": -10.5, "upper_mark_eV": -9.4}, "Am 6d": {"electrons_per_atom": 1.3, "centre_eV": -4.08, "lower_mark_eV": -6.7, "upper_mark_eV": -1.6}, "Am 5f": {"electrons_per_atom": 5.8, "centre_eV": -1.26, "lower_mark_eV": -2.9, "upper_mark_eV": -0.2}, "P 3p": {"electrons_per_atom": 1.0, "centre_eV": -5.2, "lower_mark_eV": -5.8, "upper_mark_eV": -3.6}, "O 2p": {"electrons_per_atom": 5.0, "centre_eV": -2.86, "lower_mark_eV": -6.0, "upper_mark_eV": -0.8}}, "shares_within_0.3_eV_of_the_valence_band_top_percent": {"Am 5f": 63, "O 2p": 34, "the rest": 2}, "shares_within_0.3_eV_of_the_conduction_band_bottom_percent": {"Am 5f": 75, "O 2p": 20, "Am 6d": 1, "P 3p": 1, "the rest": 3}, "shares_of_the_highest_filled_state_percent": {"Am 5f": 60, "O 2p": 37, "Am 6d": 1, "the rest": 2}, "shares_of_the_lowest_empty_state_percent": {"Am 5f": 80, "O 2p": 15, "Am 6d": 1, "P 3p": 1, "Ba 5d": 1, "the rest": 3}, "other_spins_edge_below_the_valence_band_top_eV": 0.48, "other_spins_edge_above_the_conduction_band_bottom_eV": 2.08, "top_and_bottom_have_opposite_spins": false}, "ground_state": {"method": "r²SCAN", "program": "our DFT code", "energy_above_hull_meV_per_atom": 0, "magnetic_order": "ferromagnetic", "kind_of_order_is_decided_in_this_method": false}, "notes_on_the_results": {"notes": ["The highest energy at which Ba 5p holds most of the states is −10.28 eV, and the next band begins 2.15 eV above that.", "The remaining notes are on the crystal's structure and ground state.", "The ground state's moments on americium are the spins alone, without the orbital moments that spin–orbit coupling brings. The real moments on americium, and their order, may be quite different, or they may vanish.", "The magnetic order is undecided, since the lowest states are too close to rank with confidence."]}, "run_times": {"this_property": ["Our DFT code, r²SCAN single point with density of states, 2 runs (24 atoms, 144 k-points, 864-point k-mesh for the density of states, spin-polarised): 1.7 to 3.1 min each on 16 vCPUs.", "Of these, the runs added for the analysis of the shells (methods run: r²SCAN) used 50 vCPU-minutes.", "Of these, the runs added for the analysis of the band edges (methods run: r²SCAN) used 27 vCPU-minutes.", "A calculation may also rest on runs that weren't added for it."]}}